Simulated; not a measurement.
{"formula": "Sc7AsS5", "space_group": "Cmcm", "property": "surface energy and work function", "of": {"face": "(0 0 1)", "termination": "half a plane of ScAs, with Sc at 1.55 Å beneath it as cut"}, "method": {"name": "r²SCAN on a slab", "program": "dft", "known_error": "In our r²SCAN tests on four faces of Fe and Ni, work functions were 0.25 to 1.0 eV too low, and Fe's mean surface energy matched measurement; other magnets' are untested."}, "notes": ["The slab was started in the crystal's magnetic order, and no other was tried at the face.", "The surface stress is rough: in our test on one face of a metal, it went from 0.8 to 1.9 N/m with the mesh and the thickness.", "The cut leaves half of one plane on each side, and a face that ends in a whole plane can have very different values.", "The cut breaks 22.5 Sc–Sc (3.10 to 3.55 Å), 13.5 Sc–As (2.82 to 3.12 Å) and 4.5 Sc–S (2.49 Å) bonds per nm², for the two new faces together.", "The slab is bare and stoichiometric. A learned potential (PET-OMat) chose its cut and starting positions, from which r²SCAN relaxed it. A reconstruction may have been missed, and no other thickness was tried."], "caution": "The crystal's structure or ground state is in some doubt; see the notes after the results.", "structure": {"cell": {"a": 3.677, "b": 12.081, "c": 21.569}, "sites": [["Sc", "4c", 0, 0.4693, 0.25], ["Sc", "8f", 0, 0.0937, 0.6166], ["Sc", "8f", 0, 0.1853, 0.1782], ["Sc", "8f", 0, 0.3609, 0.5377], ["As", "4c", 0, 0.8072, 0.25], ["S", "4a", 0, 0, 0], ["S", "8f", 0, 0.2764, 0.0725], ["S", "8f", 0, 0.4511, 0.6436]], "relaxed_in": "r²SCAN", "starting_structure": "a calculated one from the Alexandria database", "slab": {"atoms": 52, "thickness_A": 21.6, "surface_cell": {"a": 3.68, "b": 12.08, "gamma": 90.0}}}, "values": {"surface_energy_J_per_m2": 1.11, "work_function_eV": 3.21, "tensile_surface_stress_averaged_over_directions_N_per_m": 0.5, "outer_atoms_move_out_from_slab_middle_A": {"Sc": -0.06, "As": -0.36}}, "ground_state": {"method": "r²SCAN", "program": "dft", "energy_above_hull_meV_per_atom": 9, "magnetic_order": "ferromagnetic", "kind_of_order_is_decided_in_this_method": false}, "notes_on_the_results": {"notes": ["Another cut of this face gives 1.04 J/m², as the mean of its two sides.", "Another cut of this face gives 1.15 J/m², as the mean of its two sides.", "Another cut of this face gives 1.02 J/m², as the mean of its two sides.", "The remaining notes are on the crystal's structure and ground state.", "The magnetic order is undecided, since a rougher run with opposed spins, which are slight within the atomic spheres, ended near or below parallel spins and wasn't followed up. DFT often gives a metal weak moments that the real one lacks, so this one's may not be real."]}, "run_times": {"this_property": ["The learned potential PET-OMat, first guess at the structure, which DFT may not use (26 atoms): 9 s on 4 vCPUs (AMD EPYC).", "The learned potential PET-OMat, screening and relaxations of candidate slabs, 4 runs: from 67 s (at most 96 atoms, 1 face) to 2.6 min (at most 96 atoms, 7 faces) on 16 vCPUs (AMD EPYC), summing to 7.4 min.", "r²SCAN relaxation in a fixed cell, 8 runs (spin-polarised, cell with vacuum): from 3.3 min (26 atoms, 60 k-points, 5 steps) to 13 min (52 atoms, 20 k-points, 10 steps) on 16 vCPUs (AMD EPYC), summing to 52 min.", "r²SCAN single point, 13 runs (spin-polarised): from 2.8 min (52 atoms, 45 k-points, cell with vacuum) to 20 min (52 atoms, 72 k-points, cell with vacuum) on 16 vCPUs (AMD EPYC), summing to 80 min.", "Together these used 37 vCPU-hours.", "These runs were for 8 cuts of its faces together."]}}